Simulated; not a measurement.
{"formula": "CoSb2", "space_group": "P2_1/c", "property": "Seebeck coefficient against doping and temperature", "of": {"carriers": "holes"}, "method": {"name": "Boltzmann equation at a constant relaxation time, on r²SCAN's bands with spin–orbit coupling", "program": "The DFT code and BoltzTraP2 26.3.1", "known_error": "In our tests on six undoped semimetals at 300 K, it had the wrong sign in four, and missed the measured coefficients by 9 to 177 μV/K. In later tests with the DFT code on ScAs and WSi₂, whose bands overlap by over 1 eV, it had the right signs, and missed their small coefficients by up to 7 μV/K. Our only test on a doped crystal whose bands overlap by over 0.1 eV in r²SCAN was Cu₃SbSe₄, which is really a semiconductor, and there it missed measured coefficients by up to 340 μV/K."}, "notes": ["BoltzTraP2 interpolated the bands from 664 k-points that symmetry leaves distinct, and misses further points near the edges by about 3 meV.", "Each mass is that of one parabolic band with as many holes and the same conductivity or Seebeck coefficient. Those are of the holes alone, and count the undoped crystal's own among them.", "The values without an axis are for grains of all orientations side by side. In so low a symmetry the axes are the conductivity's principal ones, which are found anew at each doping and temperature.", "While one sign of carrier conducts, the coefficient depends on how the relaxation time changes with energy, and not on its length. The second set of values has scattering in proportion to the density of states, which in doped crystals missed measurements by more, nearly always falling short, and sometimes had the wrong sign. Among undoped semimetals it had the measured sign in CoSi, NbP, NbAs, TaAs and ScAs, but on r²SCAN's bands not in Fe₂VAl.", "Doping only moves the Fermi level in the static crystal's bands, which is crude at 10²¹ per cm³. Phonon drag and polarons are left out, and whether the crystal can be so doped or so heated isn't calculated.", "The remaining notes are on the crystal's structure and ground state.", "r²SCAN puts the magnetic metals Cr, Fe and Co too low in energy beside many of their compounds, so one that has been made can seem unstable, most of all where that element is among its competing phases."], "caution": "Some of these results are doubtful; see the notes after them.", "values": {"net_doping_per_cm3": [1e+18, 1e+19, 1e+20, 1e+21], "seebeck_coefficient_microvolt_per_K": {"300 K": [2, 5, 32, 24], "600 K": [-1, 1, 21, 48], "900 K": [-8, -7, 6, 57]}, "seebeck_coefficient_with_scattering_by_density_of_states_microvolt_per_K": {"300 K": [56, 56, 56, -4], "600 K": [58, 58, 59, 3], "900 K": [40, 40, 41, 9]}, "seebeck_coefficient_by_axis_microvolt_per_K": {"best conducting": {"300 K": [-12, -8, 22, 24], "600 K": [-24, -21, 9, 46], "900 K": [-46, -44, -20, 58]}, "second": {"300 K": [-14, -11, 17, 27], "600 K": [-14, -14, -8, 54], "900 K": [-4, -4, -9, 74]}, "third": {"300 K": [52, 54, 66, 22], "600 K": [64, 65, 74, 42], "900 K": [61, 62, 69, 34]}}, "conductivity_over_relaxation_time_1e18_per_ohm_m_s": {"300 K": [16, 16, 17, 57], "600 K": [25, 25, 26, 54], "900 K": [35, 35, 35, 51]}, "conductivity_over_relaxation_time_by_axis_1e18_per_ohm_m_s": {"best conducting": {"300 K": [24, 24, 25, 80], "600 K": [36, 36, 36, 74], "900 K": [49, 49, 48, 69]}, "second": {"300 K": [13, 13, 14, 53], "600 K": [22, 22, 22, 50], "900 K": [32, 32, 32, 47]}, "third": {"300 K": [11, 11, 13, 38], "600 K": [18, 18, 20, 37], "900 K": [25, 25, 26, 37]}}, "undoped_seebeck_coefficient_microvolt_per_K": {"300 K": 2, "600 K": -1, "900 K": -8}, "undoped_seebeck_coefficient_with_scattering_by_density_of_states_microvolt_per_K": {"300 K": 56, "600 K": 58, "900 K": 40}, "undoped_seebeck_coefficient_by_axis_microvolt_per_K": {"best conducting": {"300 K": -12, "600 K": -25, "900 K": -47}, "second": {"300 K": -14, "600 K": -14, "900 K": -4}, "third": {"300 K": 51, "600 K": 64, "900 K": 61}}, "undoped_conductivity_over_relaxation_time_1e18_per_ohm_m_s": {"300 K": 16, "600 K": 25, "900 K": 35}, "undoped_conductivity_over_relaxation_time_by_axis_1e18_per_ohm_m_s": {"best conducting": {"300 K": 24, "600 K": 36, "900 K": 49}, "second": {"300 K": 13, "600 K": 22, "900 K": 32}, "third": {"300 K": 11, "600 K": 18, "900 K": 25}}, "undoped_carriers_of_each_sign_per_cm3": {"300 K": 1.3e+20, "600 K": 2.2e+20, "900 K": 3.5e+20}, "fermi_level_below_the_valence_band_top_eV": {"300 K": [0.15, 0.15, 0.17, 0.38], "600 K": [0.17, 0.17, 0.19, 0.37], "900 K": [0.18, 0.19, 0.2, 0.34]}, "conductivity_mass_in_electron_masses": {"300 K": [0.33, 0.33, 0.34, 0.49], "600 K": [0.38, 0.38, 0.38, 0.53], "900 K": [0.45, 0.45, 0.46, 0.61]}, "seebeck_mass_in_electron_masses": {"300 K": [0.84, 0.85, 0.91, 0.81], "600 K": [0.9, 0.9, 0.91, 0.85], "900 K": [0.92, 0.92, 0.92, 0.91]}, "highest_power_factor_over_relaxation_time_1e10_W_per_m_K2_s": {"300 K": 7.0, "600 K": 14, "900 K": 17}, "doping_at_that_power_factor_per_cm3": {"300 K": 4e+20, "600 K": 7e+20, "900 K": 1e+21}, "seebeck_coefficient_at_that_power_factor_microvolt_per_K": {"300 K": 49, "600 K": 57, "900 K": 57}, "overlap_of_these_bands_eV": 0.22}, "structure": {"cell": {"a": 6.491, "b": 6.38, "c": 6.527, "beta": 116.97}, "sites": [["Co", "4e", 0.2307, 0, 0.2195], ["Sb", "4e", 0.1514, 0.6429, 0.3344], ["Sb", "4e", 0.3526, 0.1393, 0.6313]], "relaxed_in": "r²SCAN", "starting_structure": "a calculated one from the Materials Project"}, "ground_state": {"method": "r²SCAN", "program": "dft", "energy_above_hull_meV_per_atom": 36, "magnetic_order": "none"}, "notes_on_the_results": {"notes": ["The undoped crystal's own electrons and holes change the coefficient by 10 μV/K or more up to 10²⁰ per cm³ at 300 K, up to 10²⁰ at 600 K and up to 10²¹ at 900 K, and the second set's often at heavier doping and lower temperature too. Those values, of which some even have their sign reversed, hang on the overlap, and on giving electrons and holes the same relaxation time. HSE06 gives these bands no gap.", "The bands have an overlap of 0.22 eV, against an overlap of 0.24 eV without spin–orbit coupling. A narrow gap or an overlap can change much with the method, and these results with it.", "Within 0.3 eV of their top, the valence bands have maxima at a point near k = (0.26, 0, 0.25) (2 valleys) and at a point near k = (0.42, 0, −0.28) (2 valleys, 0.13 eV lower). Here k is in the reciprocal axes of the conventional cell. Valleys with a barrier of under 15 meV between them count as one.", "If the real crystal has a gap, even HSE06 may leave it too narrow or closed, since the structure was relaxed without one, which can move the bonds that set it.", "The undoped values hang on the overlap, and the coefficient above all on the assumption that electrons and holes have the same relaxation time. At 600 and 900 K the two sets disagree even in its sign, so the bands alone don't settle it.", "The highest power factor is sought among the dopings of 10¹⁷ to 10²¹ per cm³ that give the coefficient the carriers' own sign, and leave the Fermi level within 0.5 eV of the overlap. At 900 K it is still rising at one of those limits. At 300, 600 and 900 K its coefficient is under 100 μV/K in size, so the carriers' own conduction of heat would leave a poor thermoelectric."]}, "run_times": {"this_property": ["r²SCAN+SOC single point with band energies, 6 runs (12 atoms, 240 k-points): from 45 s (bands at 60 k-points) to 78 s (bands at 145 k-points) on 16 vCPUs (AMD EPYC), summing to 6.4 min.", "BoltzTraP2, band interpolation and Boltzmann transport (12 atoms, 14 bands, 664 irreducible k-points): 37 s on 4 vCPUs (AMD EPYC).", "BoltzTraP2, band interpolation and search for valleys (12 atoms, 14 bands, 664 irreducible k-points): 29 s on 4 vCPUs (AMD EPYC).", "Together these used 1.8 vCPU-hours."]}}